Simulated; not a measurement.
{"formula": "Y2Mo3O12", "space_group": "Pba2", "property": "point defect", "of": {"defect": "Mg on Y's site", "site": ["Y", "4c", 0.1878, 0.5038, 0.4744]}, "method": {"name": "HSE06 supercell at one k-point, with the atoms held where r²SCAN left them after a search in PBEsol, and corrected for its size", "program": "VASP 6.6.1, with our DFT code for the band gap and the permittivities, and pydefect 0.10.1 for the correction", "known_error": "Only two deep acceptors' levels were checked, which were 0.06 and 0.13 eV deeper than measured; it binds localised holes less deeply than our study in r²SCAN, by up to 2 eV in the widest gaps."}, "notes": ["This Mg has no valence electron left to give once the defect's charge is −1, so at +1 the further holes are on the host's atoms. Only the nearest neighbours are listed, so longer bonds may be left out.", "In such a compound of Mo, HSE06's gap may be too wide as well as too narrow, and the levels' depths err with it.", "The remaining notes are on the crystal's structure and ground state.", "A real form can lie above another if it is made at high pressure or temperature. DFT can also misrank two forms, as r²SCAN puts rutile above anatase, and hcp Co above bcc.", "In a wide-gap oxide of Ti, V, Nb, Ta, Mo or W, the gap in r²SCAN is typically 0 to 15% below the measured edge of absorption, by our tests."], "caution": "Some of these results are doubtful; see the notes after them.", "structure": {"cell": {"a": 10.319, "b": 10.353, "c": 10.601}, "sites": [["Y", "4c", 0.0067, 0.1876, 0], ["Y", "4c", 0.1878, 0.5038, 0.4744], ["Mo", "4c", 0.0026, 0.7937, 0.38], ["Mo", "4c", 0.205, 0.5119, 0.0936], ["Mo", "4c", 0.2422, 0.7563, 0.7368], ["O", "4c", 0.0065, 0.3726, 0.4284], ["O", "4c", 0.0224, 0.1951, 0.2166], ["O", "4c", 0.1188, 0.1168, 0.4566], ["O", "4c", 0.1141, 0.3854, 0.0278], ["O", "4c", 0.122, 0.8291, 0.8306], ["O", "4c", 0.1279, 0.9945, 0.0476], ["O", "4c", 0.1446, 0.1807, 0.837], ["O", "4c", 0.1546, 0.665, 0.0419], ["O", "4c", 0.1589, 0.8475, 0.4185], ["O", "4c", 0.1695, 0.6421, 0.6363], ["O", "4c", 0.1823, 0.3746, 0.6427], ["O", "4c", 0.1921, 0.5105, 0.2583]], "relaxed_in": "r²SCAN", "starting_structure": "a measured one from the Crystallography Open Database"}, "values": {"host_band_gap_eV": 5.03, "stable_charges": [1, -1], "transition_levels": [{"charges": "+1/-1", "above_valence_band_eV": 1.32, "below_conduction_band_eV": 3.71}]}, "ground_state": {"method": "r²SCAN", "program": "our DFT code", "energy_above_hull_meV_per_atom": 7, "magnetic_order": "none"}, "notes_on_the_results": {"notes": ["Charges from +1 to −1 were calculated, in a supercell of 68 atoms whose images lie 10.3 Å apart. There, at one mean-value k-point, away from Γ, VASP relaxed 13 defect structures with PBEsol, and then, with r²SCAN, the best at each charge that the defect held. A relaxation stops, often at its first step in the second functional, once it is predicted to gain under 4 meV more in the first or 8 meV in the second, and that gain is counted. One that runs out of steps may have up to 50 meV left. The size correction (after Kumagai and Oba) uses a static permittivity of 8.2 to 8.4 by axis. Of two sites it is on the one that is lowest at a charge of −1, by 0.01 eV in PBEsol. Its other charges were started only there, and on another site its levels may differ.", "VASP then ran HSE06 on four of the defect's structures and on the perfect cell, with the atoms held. Those are the states that were stable in r²SCAN or might become so, and the hybrid hasn't tested any other charge. The valence-band top is the perfect cell's highest level, moved by r²SCAN's step from its k-point to the true top, and the gap of 5.0 eV is HSE06's by our DFT code.", "As the Fermi level rises through the gap, the defect's charge goes from +1 to −1. (+1/−1) lies 1.32 eV above the valence-band top and 3.71 eV below the conduction-band bottom. It takes more than one electron at once (negative U), and there the charge 0 lies 0.27 eV higher.", "Counting from the valence-band top, the study from r²SCAN's energies, in the same gap, has (+1/0) unsettled at 1.09 eV; (0/−1) at 1.44 eV. That study's energy at a charge of 0 isn't plain r²SCAN's, whose self-interaction tends to spread a carrier. The trapped hole's energy is taken from its orbital, as calculated in the same structure without that carrier.", "At a charge of −1, it has 6 O at 2.08 to 2.49 Å, where Y had 7 O at 2.23 to 2.43 Å (of which 1 O is now 2.83 Å away), and lies 0.3 Å off the site. At a charge of +1, it has 6 O at 1.96 to 2.26 Å, where Y had 7 O at 2.23 to 2.43 Å (of which 1 O is now 2.83 Å away), and lies 0.5 Å off the site, and 2 O atoms have moved 0.9 to 1.1 Å off their sites, and two O have formed a bond of 1.49 Å.", "At a charge of +1, HSE06 leaves a force of 1.8 eV/Å, net of any in the perfect cell, on an atom, so that state might gain up to some tenths of an eV by relaxing. With self-interaction taken out, the study in r²SCAN traps a hole 1.44 eV from the valence-band top, at a charge of 0. Methods can differ by half an eV or more on such a carrier, even on one structure.", "The remaining notes are on the crystal's structure and ground state.", "The crystal lies 7 meV per atom above another structure of this formula, one built by analogy with a form of Sm₂Mo₃O₁₂, in space group C2/c."]}, "run_times": {"this_property": ["Our DFT code, r²SCAN single point (68 atoms, 3×3×3 k-mesh): 26 s on 16 vCPUs (AMD EPYC).", "Our DFT code, HSE06 single point with band energies (68 atoms, 4 k-points, bands at 2 k-points): 5.6 min on 32 vCPUs (AMD EPYC).", "Our DFT code, r²SCAN single point with band energies (68 atoms, 3×3×3 k-mesh, bands at 4 k-points): 28 s on 16 vCPUs (AMD EPYC).", "Our DFT code, r²SCAN DFPT Γ-point phonons, permittivity and Born charges with their ground state (68 atoms, 3×3×3 k-mesh, further k-points of its own for the field's response): 20 min on 16 vCPUs (AMD EPYC).", "pydefect, finite-size charge corrections, 24 runs: 2 to 3 s each on 4 vCPUs, summing to 51 s.", "Its runs, timed or not, include those on the perfect crystal, and the semilocal search for the defect's structures."]}}